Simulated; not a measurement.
{"formula": "Na2CeSb2S6", "space_group": "C2/m", "property": "orbital make-up of the electronic states", "method": {"name": "r²SCAN+rVV10, with Löwdin's projections of the states", "program": "our DFT code", "known_error": "In our tests on 61 crystals, our DFT code and VASP agreed within 0.05 eV on a centre and 1 point on a share nine times in ten, but another choice of orbitals often changes a share by 10 to 60% of itself, and typically moves a centre by 0.1 eV, or by 0.3 for an early metal's d and 0.7 for a metal's p."}, "notes": ["Our DFT code projects the states on free atoms' orbitals, made orthogonal by Löwdin's method, and our own script averages over energy, so counts and shares are approximate.", "A shell's centre is the mean energy of the middle 80% of its filled states, over all its element's atoms, and its marks are the means around their 10% and 90% points. Its count includes its share of the bonds, so a formally empty shell has one too.", "Energies are from the valence-band top, and states are counted down to −12 eV, or −17 for Ce 5d, Sb 5s, Sb 5p and S 3p. A shell may have gaps between its marks, so its centre is a mean and needn't be a level. Weight in a distant band can pull a mark far out, and the centre too.", "The shares of the highest filled and the lowest empty state are means over any states that are degenerate with them. Those within 0.3 eV can differ, since a flatter band nearby can outweigh that state.", "The rest of the states lies in shells that aren't named, such as most elements' outer s, or in no orbital, as between the atoms. Most metals' empty p shells aren't projected on, so their neighbours' counts and shares take in part of that weight.", "The d shell of Ce is wide enough to take in part of the neighbours' states, so its weight in the filled states can be too high.", "These states are calculated without spin–orbit coupling, which would split Ce 4f and Sb 5p.", "The remaining notes are on the crystal's structure and ground state.", "r²SCAN leaves the 4f electron of trivalent Ce at the Fermi level, which can make an insulator a metal. A partly filled 4f shell has several states in r²SCAN, and a calculation can end in one that is up to 0.1 eV per atom above the lowest.", "Without spin–orbit coupling, a narrow gap in r²SCAN+rVV10 of a compound of Sb, Te, Hg or Tl can be too wide as well as too narrow."], "caution": "The crystal's structure or ground state is in some doubt; see the notes after the results.", "values": {"filled_shells": {"Ce 5d": {"electrons_per_atom": 2.1, "centre_eV": null, "lower_mark_eV": null, "upper_mark_eV": -0.7}, "Ce 4f": {"electrons_per_atom": 1.0, "centre_eV": -1.23, "lower_mark_eV": -2.4, "upper_mark_eV": -0.2}, "Sb 5s": {"electrons_per_atom": 1.9, "centre_eV": -7.8, "lower_mark_eV": -13.0, "upper_mark_eV": -0.4}, "Sb 5p": {"electrons_per_atom": 2.2, "centre_eV": null, "lower_mark_eV": null, "upper_mark_eV": -2.8}, "S 3p": {"electrons_per_atom": 4.7, "centre_eV": -2.44, "lower_mark_eV": -4.6, "upper_mark_eV": -1.0}}, "shares_within_0.3_eV_of_the_valence_band_top_percent": {"S 3p": 60, "Sb 5s": 19, "Ce 4f": 13, "Ce 5d": 4, "Sb 5p": 1, "the rest": 3}, "shares_within_0.3_eV_of_the_conduction_band_bottom_percent": {"Ce 4f": 95, "S 3p": 3, "Sb 5p": 1, "the rest": 1}, "shares_of_the_highest_filled_state_percent": {"S 3p": 57, "Ce 4f": 22, "Sb 5s": 18, "the rest": 2}, "shares_of_the_lowest_empty_state_percent": {"Ce 4f": 99}}, "structure": {"cell": {"a": 6.912, "b": 11.99, "c": 6.978, "beta": 109.97}, "sites": [["Na", "4g", 0, 0.1684, 0], ["Ce", "2c", 0, 0, 0.5], ["Sb", "4h", 0, 0.3308, 0.5], ["S", "4i", 0.2452, 0, 0.2719], ["S", "8j", 0.2408, 0.17, 0.7259]], "relaxed_in": "r²SCAN+rVV10", "starting_structure": "a calculated one from the Alexandria database"}, "ground_state": {"method": "r²SCAN+rVV10", "program": "our DFT code", "energy_above_hull_meV_per_atom": 65, "magnetic_order": "none"}, "notes_on_the_results": {"notes": ["Part of Ce 5d lies far down, among the s bands, which pull its lower mark down to −12.5 eV, and can pull its centre too, which comes out at −4.09 eV, so neither is given as a value.", "Part of Sb 5p lies far down, among the s bands, which pull its lower mark down to −12.3 eV, and can pull its centre too, which comes out at −4.82 eV, so neither is given as a value.", "The remaining notes are on the crystal's structure and ground state.", "Its Ce comes out tetravalent, with no moment, which is doubtful in a compound without N, O, F or Cl: in our tests Ce was trivalent in all 30 such compounds that had a gap and a measured structure, though most of their formulas ask for that. So the real crystal, if it exists, may have moments on Ce, and then a narrower gap or none, whatever the method's usual error."]}, "run_times": {"this_property": ["Our DFT code, r²SCAN+rVV10 single point with density of states (11 atoms, 5×5×5 k-mesh, 900-point k-mesh for the density of states): 57 s on 16 vCPUs (Intel Xeon)."]}}